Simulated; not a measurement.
{"formula": "Mn4Ni15Zn", "space_group": "P4/mmm", "property": "plasma frequency and Fermi velocity", "method": {"name": "r²SCAN", "program": "The DFT code and BoltzTraP2 26.3.1", "known_error": "In our tests on 28 metals, its plasma frequencies missed the measured ones by 13% in the median and were mostly too high, most of all in the magnets Fe and FeSn, at 1.7 and 2.6 times the measured."}, "notes": ["BoltzTraP2 interpolated the bands from 4023 irreducible k-points. The sums over the Fermi surface are at 300 K, without spin–orbit coupling. The plasma frequency is Drude's, unscreened. All electrons are taken to have one mean free path λ, which isn't calculated. Correlations that make electrons heavier are left out.", "These are the figures of the magnetic order that is given, and can change much with that order.", "The remaining notes are on the crystal's structure and ground state.", "r²SCAN can give a metal moments that are too large, or that the real one lacks, and can choose the wrong order."], "structure": {"cell": {"a": 3.545, "c": 17.709}, "sites": [["Mn", "2g", 0, 0, 0.1989], ["Mn", "2g", 0, 0, 0.3998], ["Ni", "1c", 0.5, 0.5, 0], ["Ni", "2e", 0, 0.5, 0.5], ["Ni", "2h", 0.5, 0.5, 0.199], ["Ni", "2h", 0.5, 0.5, 0.3995], ["Ni", "4i", 0, 0.5, 0.0991], ["Ni", "4i", 0, 0.5, 0.2993], ["Zn", "1a", 0, 0, 0]], "relaxed_in": "r²SCAN", "starting_structure": "a calculated one from the Alexandria database"}, "values": {"plasma_frequency_eV": 4.87, "rms_fermi_velocity_1e5_m_per_s": 4.44, "resistivity_times_mean_free_path_1e-16_ohm_m2": 10.9, "lowest_plasma_frequency_eV": 4.62, "highest_plasma_frequency_eV": 5.0, "resistivity_times_mean_free_path_along_best_axis_1e-16_ohm_m2": 9.83, "resistivity_times_mean_free_path_along_worst_axis_1e-16_ohm_m2": 13.7, "spin_polarisation_of_current_percent": 49}, "ground_state": {"method": "r²SCAN", "program": "dft", "energy_above_hull_meV_per_atom": 5, "magnetic_order": "ferromagnetic"}, "notes_on_the_results": {"notes": ["The plasma frequency is 5.00 eV in the ab plane and 4.62 along c, with a root mean square of 4.87.", "The resistivity times λ is 9.83 × 10⁻¹⁶ Ω m² in the ab plane and 13.7 along c, with a harmonic mean of 10.9.", "The mean plasma frequency is 4.21 eV for the majority spin and 2.45 eV for the minority spin, which add in squares. In these sums the two spins have 0.17 and 0.34 states per eV and atom, with root-mean-square velocities of 6.63 and 2.74 × 10⁵ m/s. With one relaxation time, the current's spin polarisation is 49%, in favour of the majority spin."]}, "run_times": {"this_property": ["r²SCAN single point with band energies, 46 runs (20 atoms, 968 k-points, spin-polarised): from 46 s (bands at 45 k-points) to 4.0 min (bands at 202 k-points) on 16 vCPUs, summing to 67 min.", "BoltzTraP2, band interpolation and Boltzmann transport, 5 runs (20 atoms): from 17 s (32 bands, 112 irreducible k-points) to 36 s (32 bands, 1,520 irreducible k-points) on 4 vCPUs (Intel Xeon), summing to 2.2 min.", "BoltzTraP2, band interpolation and Boltzmann transport (20 atoms, 32 bands, 4,023 irreducible k-points): 1.7 min on 32 vCPUs (Intel Xeon).", "Together these used 19 vCPU-hours."]}}